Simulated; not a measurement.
{"formula": "C24H30S2Se4", "space_group": "P-1", "property": "spin–orbit splittings at the band edges", "method": {"name": "r²SCAN with spin–orbit coupling", "program": "dft", "known_error": "In our tests on 11 semiconductors with no atom heavier than tellurium, r²SCAN's split-off energies were typically 5% under the measured ones (in Carrier and Wei, arXiv:cond-mat/0403409), while its gaps are usually too narrow, and its spin splittings have had only one test against measurement (Sakano et al., arXiv:1205.3005)."}, "notes": ["The bands, and so the gap, were made self-consistent with spin–orbit coupling, with no atom moved.", "The crystal has an inversion, which with time reversal keeps every level twofold, so no band's spins are split.", "Coordinates of k are in the reciprocal axes of the conventional cell."], "caution": "The crystal's structure or ground state is in some doubt; see the notes after the results.", "structure": {"cell": {"a": 8.002, "b": 8.756, "c": 9.428, "alpha": 71.18, "beta": 71.12, "gamma": 86.2}, "sites": [["C", "2i", 0.0073, 0.4082, 0.2062], ["C", "2i", 0.0543, 0.2901, 0.4706], ["C", "2i", 0.0509, 0.4991, 0.05], ["C", "2i", 0.0963, 0.3969, 0.3181], ["C", "2i", 0.138, 0.2054, 0.7238], ["C", "2i", 0.163, 0.3081, 0.5565], ["C", "2i", 0.2256, 0.1274, 0.9694], ["C", "2i", 0.2696, 0.2367, 0.7983], ["C", "2i", 0.2899, 0.4296, 0.4673], ["C", "2i", 0.2971, 0.0431, 0.226], ["C", "2i", 0.3479, 0.1533, 0.0548], ["C", "2i", 0.4156, 0.0714, 0.3138], ["H", "2i", 0.0037, 0.2206, 0.7967], ["H", "2i", 0.0525, 0.801, 0.4798], ["H", "2i", 0.0891, 0.1465, 0.0346], ["H", "2i", 0.1403, 0.078, 0.7293], ["H", "2i", 0.1595, 0.0632, 0.2869], ["H", "2i", 0.2272, 0.0006, 0.973], ["H", "2i", 0.2681, 0.3634, 0.7941], ["H", "2i", 0.3008, 0.9166, 0.2286], ["H", "2i", 0.3457, 0.2797, 0.0521], ["H", "2i", 0.3749, 0.9953, 0.4375], ["H", "2i", 0.3871, 0.4738, 0.5027], ["H", "2i", 0.4044, 0.2169, 0.73], ["H", "2i", 0.4115, 0.1968, 0.3129], ["H", "2i", 0.4849, 0.1336, -0.0084], ["H", "2i", 0.4474, 0.9547, 0.7411], ["Se", "2i", 0.2077, 0.7216, 0.7055], ["Se", "2i", 0.2599, 0.638, 0.9502], ["S", "2i", 0.2764, 0.5217, 0.2815]], "relaxed_in": "r²SCAN+rVV10", "starting_structure": "a measured one from the Crystallography Open Database"}, "values": {"r²SCAN_gap_without_the_coupling_eV": 1.13, "r²SCAN_gap_with_the_coupling_eV": 1.13, "valence_top_at": "zone-boundary point k = (0.5, −0.5, 0)", "conduction_bottom_at": "zone-boundary point k = (0, 0, 0.5)", "valence_spin_splitting_meV": 0, "valence_spin_splitting_coefficient_α_eV_Å": 0, "conduction_spin_splitting_meV": 0, "conduction_spin_splitting_coefficient_α_eV_Å": 0}, "ground_state": {"method": "r²SCAN+rVV10", "program": "dft", "energy_above_hull_meV_per_atom": 127, "magnetic_order": "none"}, "notes_on_the_results": {"notes": ["Without the coupling, neither edge is a threefold level that lies clear of the other bands, so no split-off energy is given.", "The remaining notes are on the crystal's structure and ground state.", "In our tests on crystals of molecules, so narrow a gap in r²SCAN+rVV10 was typically 25 to 40% narrower than HSE06's, which may itself be too narrow."]}, "run_times": {"this_property": ["r²SCAN single point, 2 runs (60 atoms): 4 s (18 k-points) and 12 s (72 k-points) on 16 vCPUs (AMD EPYC).", "r²SCAN single point with band energies, 3 runs (60 atoms, 18 k-points): from 16 s (bands at 30 k-points) to 40 s (bands at 76 k-points) on 16 vCPUs (Intel Xeon), summing to 75 s.", "r²SCAN+SOC single point with band energies (60 atoms, 18 k-points, with a search for the band edges over many further k-points): 32 s on 16 vCPUs (Intel Xeon).", "Together these used 33 vCPU-minutes."]}}